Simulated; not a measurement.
{"film": "amorphous TeO₂", "guest": "Bi", "method": "Plane-wave PAW DFT in our DFT code, at Γ, in fixed periodic cells with one added atom of the guest. Many starts were proposed by a learned potential, and r²SCAN found every structure here, with a cutoff of 330 eV, coarse grids and a held total spin. Energies are single points at those structures, with a free spin and the program's search for lower electronic states, in r²SCAN, r²SCAN+rVV10 and PBEsol at 570 eV, and in HSE06 and DD-PBE0 at 510 eV. (The cutoffs are smooth, and the program's warnings quote their upper ends, 10% higher.) Another method may prefer another site, spin or path than r²SCAN's. DD-PBE0 is PBE0 with 1/ε∞ of exact exchange, here 0.22. A full shell with a wide gap was tested for a magnetic state only in r²SCAN. There is no spin–orbit coupling, and no thermal or zero-point term. A cell's highest filled and lowest empty Kohn–Sham levels are given where they lie at the guest, shifted for its images, which can put them outside the gap.", "cells": "The film is modelled by 6 periodic cells, with no surface, which were chosen from 8 for a low energy and a wide gap. First the learned potential PET-MAD-S 1.6 quenched them from the melt at a median rate of about 50 K/ps, with springs to keep hot anions from pairing. r²SCAN, in an earlier build of our DFT code, then aged each by keeping whichever of over 100 local disturbances lowered it, and r²SCAN+rVV10 relaxed it to zero stress. This record uses 2 of them.", "check_against_measurements": "We found no measured energy of solution or charge level to check these against. Ten ions' bonds in silica, two silicate glasses and As₂Se₃ were a mean of 3.7% from those in X-ray absorption, and mostly too long, which missed our mark of 3%. The measured ions have compensating charges nearby, which these lack, and six are in a glass of another composition.", "known_errors": "Cells scatter by a median 0.14 eV, and in 10 trials another seed's first search moved the stablest energy by a mean of 0.15 eV (each about 6% of a typical one), and at worst by 0.65 eV. In cells four times as large, 9 energies at charge +1 moved by a mean of 0.02 eV (about 1%), 16 at +2 by 0.10 eV (2%), and 10 at higher charges by 0.25 eV (5%), and at worst by 0.53 eV. About a tenth of charged sites have a potential that is centred away from the guest, and can be further off. VASP's r²SCAN, at the same structures, differed from 21 energies of solution by a mean of 0.04 eV (1.5%). A search twice as hard found a site over 0.1 eV lower for 16 of 81 charges, and ended that much higher for 3. Real films have rarer and deeper sites, and other defects, than a few small cells do, and their density may differ.", "film_alone": {"atoms_in_a_cell": {"O": 68, "Te": 34}, "density_g_per_cm3": 5.61, "r²SCAN_permittivity_at_Γ_as_a_median_of_three_cells": {"static": 24.56, "optical": 4.49}, "gap_at_Γ_eV": {"r²SCAN": 3.12, "r²SCAN+rVV10": 3.09, "PBEsol": 2.74, "HSE06": 3.91, "DD-PBE0": 4.42}}, "definitions": "An energy of solution is that of moving one atom from its own crystal (rhombohedral Bi, relaxed in each semilocal method on a dense mesh), or from the vacuum, to the lowest site found in a cell. Any electrons go to or from the middle of that method's gap. A real contact sets another Fermi level, and each eV higher adds the charge × 1 eV, so a negative energy needn't mean that the metal dissolves. A charge is the whole cell's, and needn't be the guest's oxidation state. Its images are corrected by Kumagai and Oba's scheme. Charges from −1 to +5 were tried. A learned potential relaxed over 100 starts in a cell, in its voids and its bonds, and at each charge r²SCAN relaxed the lowest few and some others. In cell 1 r²SCAN also started from low sites found there for Tl, Ru and Rh. In cell 2 r²SCAN also started from low sites found there for La, In and Tl. The guest replaces no atom, so a slow reaction with the film could end lower. A charge has values only if r²SCAN leaves no loose electron, hole or spin in the film in at least half of the cells, though the film's own bonds may take up or give a pair of electrons. A level under 0 or over the gap lies in a band. Two of the film's atoms count as bonded up to 0.33 Å over their covalent radii's sum, unless both are Si, Ge, B or P and they share two or more N, O or C neighbours. A bond is listed as broken or made only if their distance also changes by over 0.5 Å, and a metal's contacts with metals, Si or Ge aren't listed.", "stablest_charge_at_mid-gap": {"r²SCAN": "+3", "r²SCAN+rVV10": "+3", "PBEsol": "+3", "HSE06": "+3", "DD-PBE0": "+3"}, "its_mean_energy_of_solution_eV": {"from_its_crystal": {"r²SCAN": -0.56, "r²SCAN+rVV10": -0.86, "PBEsol": -1.04}, "from_the_free_atom": {"r²SCAN": -2.84, "r²SCAN+rVV10": -3.41, "PBEsol": -3.94, "HSE06": -2.99, "DD-PBE0": -3.0}}, "references'_moments_μB": {"the_free_atom": 3.0}, "mean_charge_levels_over_the_valence_edge_eV": {"r²SCAN": {"+5/+3": 0.58, "+3/−1": 1.85}, "r²SCAN+rVV10": {"+5/+3": 0.57, "+3/−1": 1.84}, "PBEsol": {"+5/+3": 0.36, "+3/−1": 1.7}, "HSE06": {"+5/+3": 1.13, "+3/+1": 2.38, "+1/−1": 2.39}, "DD-PBE0": {"+5/+3": 1.35, "+3/−1": 2.62}}, "methods_agree_on": {"the_stablest_charge": true, "the_sign_from_its_crystal": true, "the_sign_from_the_free_atom": true}, "by_charge": {"−1": {"mean_from_its_crystal_eV": {"r²SCAN": 0.59, "r²SCAN+rVV10": 0.3, "PBEsol": 0.29}, "mean_from_the_free_atom_eV": {"r²SCAN": -1.69, "r²SCAN+rVV10": -2.25, "PBEsol": -2.62, "HSE06": -1.27, "DD-PBE0": -1.33}, "r²SCAN_lowest_sites": {"cell 1": {"from_its_crystal_eV": 0.71, "charge_correction_in_that_eV": 0.05, "film's_bonds_changed": {"broken": {"Te–O": 5}, "made": {"Te–O": 3}}, "neighbours_Å": "O 2.15, O 2.31, O 2.54, O 2.56, Te 3.00", "guest's_Bader_charge_e": 1.69, "cell's_moment_μB": 0, "highest_filled_level": {"over_the_film's_valence_edge_eV": 1.13, "share_on_the_guest": 0.01}, "atoms_within_3.6_Å_of_the_guest_xyz": "O 1.23 1.01 -1.44; O -1.35 1.87 -0.21; O 2.19 -1.08 0.69; O -1.55 -0.09 -2.03; O 0.64 -2.86 -0.55; Te 0.80 1.85 2.23; O -0.35 -2.35 1.88; O -3.01 -1.01 0.51; Te 1.56 2.91 -0.77; Te -2.29 1.60 -2.03"}, "cell 2": {"from_its_crystal_eV": 0.46, "charge_correction_in_that_eV": 0.02, "film's_bonds_changed": {"broken": {"Te–O": 3}, "made": {"Te–O": 2}}, "neighbours_Å": "O 2.12, O 2.30, O 2.47, Te 2.87", "guest's_Bader_charge_e": 1.68, "cell's_moment_μB": 0, "atoms_within_3.6_Å_of_the_guest_xyz": "O -1.93 -0.79 -0.36; O 0.02 0.92 -2.10; O -1.23 -0.31 2.12; O 1.42 -0.23 2.43; Te -1.28 2.52 0.49; O -0.58 -2.78 0.94; O 1.04 -2.58 -1.23; O 2.79 -0.79 -1.23; O 1.08 3.04 0.31; Te -2.54 -2.01 1.02; Te 3.15 -0.02 1.74"}}}, "0": {"mean_from_its_crystal_eV": {"r²SCAN": 0.82, "r²SCAN+rVV10": 0.52, "PBEsol": 0.53}, "mean_from_the_free_atom_eV": {"r²SCAN": -1.46, "r²SCAN+rVV10": -2.02, "PBEsol": -2.37, "HSE06": -1.15, "DD-PBE0": -1.19}, "r²SCAN_lowest_sites": {"cell 1": {"from_its_crystal_eV": 1.07, "film's_bonds_changed": {"broken": {"Te–O": 4}, "made": {"Te–O": 3}}, "neighbours_Å": "O 2.17, O 2.29, O 2.35, O 2.58, Te 3.03", "guest's_Bader_charge_e": 1.8, "cell's_moment_μB": 1.0, "atoms_within_3.6_Å_of_the_guest_xyz": "O -0.61 1.49 -1.45; O 2.04 1.02 0.23; O -0.78 1.95 1.07; O -2.20 -1.10 -0.79; O 0.43 -2.77 0.61; O -1.78 -0.40 2.32; Te 1.26 -0.69 -2.66; O 2.83 -1.54 -0.46; Te -0.23 0.60 3.36; Te -1.37 3.13 -0.26; Te 3.45 -0.16 0.66; Te -3.53 0.20 -0.57"}, "cell 2": {"from_its_crystal_eV": 0.56, "film's_bonds_changed": {"broken": {"Te–O": 3}, "made": {"Te–O": 2}}, "neighbours_Å": "O 2.10, O 2.21, O 2.27, O 2.43, O 2.62", "guest's_Bader_charge_e": 1.98, "cell's_moment_μB": 1.0, "atoms_within_3.6_Å_of_the_guest_xyz": "O -1.95 0.78 -0.04; O -0.82 -1.80 -0.97; O -0.53 -1.46 1.65; O 0.56 0.20 -2.36; O 0.75 0.65 2.42; O 1.91 2.14 -0.46; O 2.22 -1.49 1.70; Te 0.61 -1.18 3.13; Te -1.42 -3.20 0.18; Te 2.05 -1.51 -2.41"}}}, "+1": {"mean_from_its_crystal_eV": {"r²SCAN": 0.04, "r²SCAN+rVV10": -0.26, "PBEsol": -0.35}, "mean_from_the_free_atom_eV": {"r²SCAN": -2.24, "r²SCAN+rVV10": -2.81, "PBEsol": -3.25, "HSE06": -2.14, "DD-PBE0": -2.17}, "r²SCAN_lowest_sites": {"cell 1": {"from_its_crystal_eV": 0.48, "charge_correction_in_that_eV": 0.01, "film's_bonds_changed": {"broken": {"Te–O": 6}, "made": {"Te–O": 5}}, "neighbours_Å": "O 2.21, O 2.30, O 2.33, O 2.43, O 2.70, Te 3.05", "guest's_Bader_charge_e": 1.84, "cell's_moment_μB": 0, "atoms_within_3.6_Å_of_the_guest_xyz": "O -0.45 1.46 -1.60; O -0.79 1.96 0.92; O -1.94 -0.98 -0.84; O 2.15 1.12 -0.24; O -1.54 -0.42 2.19; O 0.45 -2.91 0.33; Te 1.23 -0.91 -2.64; O 2.69 -1.15 1.31; Te -1.29 3.13 -0.45; Te 0.06 0.51 3.38; Te -3.37 0.24 -0.71; Te 3.53 -0.14 0.03"}, "cell 2": {"from_its_crystal_eV": -0.4, "charge_correction_in_that_eV": 0.06, "film's_bonds_changed": {"broken": {"Te–O": 15}, "made": {"Te–O": 14}}, "neighbours_Å": "O 2.12, O 2.17, O 2.23, O 2.38", "guest's_Bader_charge_e": 2.09, "cell's_moment_μB": 0, "atoms_within_3.6_Å_of_the_guest_xyz": "O -1.88 -0.91 0.34; O -0.47 1.29 1.68; O 1.19 -0.89 1.66; O -0.78 1.96 -1.12; O 1.59 2.37 -0.49; O 1.71 -1.61 -1.97; O -0.24 -3.29 -0.40; O -0.73 -0.40 -3.22"}}}, "+3": {"mean_from_its_crystal_eV": {"r²SCAN": -0.56, "r²SCAN+rVV10": -0.86, "PBEsol": -1.04}, "mean_from_the_free_atom_eV": {"r²SCAN": -2.84, "r²SCAN+rVV10": -3.41, "PBEsol": -3.94, "HSE06": -2.99, "DD-PBE0": -3.0}, "r²SCAN_lowest_sites": {"cell 1": {"from_its_crystal_eV": 0.05, "charge_correction_in_that_eV": 0.57, "film's_bonds_changed": {"broken": {"Te–O": 30}, "made": {"Te–O": 34}}, "neighbours_Å": "O 2.09, O 2.24, O 2.25, O 2.29, O 2.63, Te 3.25", "guest's_Bader_charge_e": 1.95, "cell's_moment_μB": 0, "atoms_within_3.6_Å_of_the_guest_xyz": "O -1.56 0.50 1.29; O -1.41 0.23 -1.72; O 0.79 -1.65 1.32; O -0.64 -2.06 -0.77; O 2.06 0.67 1.48; O -0.85 2.86 -0.38; Te 2.31 -0.54 -2.22; O 1.74 2.88 0.23; Te -1.31 -1.20 -2.93; Te 1.15 2.52 2.09; O 0.58 -1.15 -3.22; Te 2.40 -1.01 2.34; Te 0.38 -3.52 -0.11; O 1.76 1.12 -2.93"}, "cell 2": {"from_its_crystal_eV": -1.17, "charge_correction_in_that_eV": 0.43, "film's_bonds_changed": {"broken": {"Te–O": 17}, "made": {"Te–O": 12}}, "neighbours_Å": "O 2.14, O 2.20, O 2.22, O 2.55, O 2.58", "guest's_Bader_charge_e": 2.07, "cell's_moment_μB": 0, "atoms_within_3.6_Å_of_the_guest_xyz": "O -0.50 1.24 1.67; O -1.65 -1.29 0.69; O 1.42 -0.79 1.51; O -0.47 2.30 -1.01; O -2.27 0.43 -1.14; O 1.80 -1.52 -1.90; O 1.93 2.58 -0.45; O -0.49 -0.24 -3.43; Te -3.39 -1.03 -0.06; Te -2.34 2.30 -1.37"}}}, "+5": {"mean_from_its_crystal_eV": {"r²SCAN": 1.4, "r²SCAN+rVV10": 1.09, "PBEsol": 0.97}, "mean_from_the_free_atom_eV": {"r²SCAN": -0.88, "r²SCAN+rVV10": -1.45, "PBEsol": -1.93, "HSE06": -1.35, "DD-PBE0": -1.3}, "r²SCAN_lowest_sites": {"cell 1": {"from_its_crystal_eV": 1.79, "charge_correction_in_that_eV": 0.93, "film's_bonds_changed": {"broken": {"Te–O": 32}, "made": {"Te–O": 33}}, "neighbours_Å": "O 2.10, O 2.19, O 2.21, O 2.37, O 2.52, Te 3.36", "guest's_Bader_charge_e": 2.0, "cell's_moment_μB": 0, "atoms_within_3.6_Å_of_the_guest_xyz": "O -1.47 0.79 1.27; O -1.56 0.10 -1.54; O -0.03 -1.52 1.60; O -0.18 -2.06 -1.15; O 2.00 0.66 1.39; O -0.74 2.93 -0.58; Te 2.28 -0.18 -2.46; O 1.83 2.86 0.01; Te -1.31 -1.13 -2.94; Te -1.23 -1.35 3.04; Te 1.25 2.74 1.88; O 0.47 -0.66 -3.47"}, "cell 2": {"from_its_crystal_eV": 1.0, "charge_correction_in_that_eV": 0.74, "film's_bonds_changed": {"broken": {"Te–O": 15}, "made": {"Te–O": 12}}, "neighbours_Å": "O 2.16, O 2.20, O 2.22, O 2.55, O 2.58", "guest's_Bader_charge_e": 2.09, "cell's_moment_μB": 0, "atoms_within_3.6_Å_of_the_guest_xyz": "O -0.58 1.27 1.65; O -1.64 -1.30 0.67; O 1.42 -0.73 1.54; O -2.26 0.44 -1.11; O -0.44 2.28 -1.12; O 1.93 -1.42 -1.96; O 1.98 2.51 -0.56; O -0.48 -0.28 -3.50; Te -3.37 -1.08 -0.12; Te -2.31 2.29 -1.41"}}}}, "charges_with_no_value": {"+2": "In r²SCAN much of the spin lies in the film, away from the guest, in most or all of the cells.", "+4": "In r²SCAN a hole lies in the film, or in a new bond between its anions, in most or all of the cells."}, "doubts": ["Some of these results are doubtful; see the notes after them."], "notes_on_the_results": {"doubts": ["At charge 0 in cell 2, in PBEsol, a hole lies in the film, or in a new bond between its anions.", "At charge 0 in cell 2, in r²SCAN, r²SCAN+rVV10, HSE06 and DD-PBE0, much of the spin lies in the film, away from the guest."]}, "run_times": ["the guest's starting places, by geometry alone, 2 runs: 4 to 7 s each on 4 vCPUs (AMD EPYC 9755).", "relaxations with a learned potential, and not DFT, 28 runs (103 atoms): 4 to 23 s each on one shared H100.", "relaxations at each charge, in r²SCAN at the searches' cutoff, in our DFT code, 2 runs (103 atoms): 141 to 162 s each on one H100.", "relaxations at each charge, in r²SCAN at the searches' cutoff, in our DFT code, 13 runs (103 atoms): 334 to 3,642 s each on 4 vCPUs (AMD EPYC 9755).", "relaxations of the film with the guest taken out, in r²SCAN at the searches' cutoff, in our DFT code, 5 runs (102 atoms): 384 to 1,311 s each on 4 vCPUs (AMD EPYC 9755).", "single points in r²SCAN, with the search for lower states, in our DFT code, 4 runs (102 atoms): 62 to 403 s each on 8 vCPUs (AMD EPYC 9755).", "single points in r²SCAN, then r²SCAN+rVV10, then PBEsol, with the search for lower states, in our DFT code, 12 runs (102 to 103 atoms): 82 to 383 s each on 8 vCPUs (AMD EPYC, AMD EPYC 9755).", "single points in HSE06, then DD-PBE0, with the search for lower states, in our DFT code, 2 runs (102 atoms): 13 to 18 s each on one H200.", "single points in HSE06, then DD-PBE0, with the search for lower states, in our DFT code, 10 runs (103 atoms): 15 to 35 s each on one H100.", "the free atom in r²SCAN, in our DFT code (1 atoms): 50 s on 8 vCPUs (AMD EPYC).", "the free atom in r²SCAN+rVV10, in our DFT code (1 atoms): 84 s on 8 vCPUs (AMD EPYC).", "the free atom in PBEsol, in our DFT code (1 atoms): 26 s on 8 vCPUs (AMD EPYC).", "the free atom in HSE06, in our DFT code (1 atoms): 40 s on 8 vCPUs (AMD EPYC).", "the free atom in DD-PBE0, in our DFT code (1 atoms): 55 s on 8 vCPUs (AMD EPYC 9755).", "the guest's own crystal, relaxed in r²SCAN, in our DFT code (2 atoms): 26 s on 8 vCPUs (AMD EPYC).", "the guest's own crystal, relaxed in r²SCAN+rVV10, in our DFT code (2 atoms): 35 s on 8 vCPUs (AMD EPYC).", "the guest's own crystal, relaxed in PBEsol, in our DFT code (2 atoms): 16 s on 8 vCPUs (AMD EPYC)."]}